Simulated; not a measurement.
{"formula": "Nb2Pt9Ga", "space_group": "P4/mmm", "property": "electric field gradients and quadrupole couplings", "method": {"name": "r²SCAN", "program": "dft", "known_error": "These runs use's own PAW data, which differ from the ground state's."}, "notes": ["The gradients are for atoms at rest. Vzz is the tensor's principal value of largest size. A coupling is the size of eQVzz/h, for the isotope's tabulated quadrupole moment Q (Stone, IAEA, INDC(NDS)-0833, 2021). A site's number counts its element's sites in the structure's order.", "Spin–orbit coupling is left out, which can move the gradients at and beside Pt. In our tests it moved some heavy elements' by next to nothing, and Bi's in Bi₂Se₃ by over half."], "caution": "Some of these results are doubtful; see the notes after them.", "values": {"sites": {"Nb": {"Vzz_1e21_V_per_m2": 1.89, "asymmetry": 0.0, "isotope": "93Nb", "quadrupole_coupling_size_MHz": 14.6, "highest_NQR_line_MHz": 2.44}, "Pt1": {"Vzz_1e21_V_per_m2": -14.6, "asymmetry": 0.0, "Vzz_axis": "along c"}, "Pt2": {"Vzz_1e21_V_per_m2": -7.49, "asymmetry": 0.02, "Vzz_axis": "at right angles to c"}, "Pt3": {"Vzz_1e21_V_per_m2": -5.47, "asymmetry": 0.0, "Vzz_axis": "along c"}, "Pt4": {"Vzz_1e21_V_per_m2": -13.2, "asymmetry": 0.15, "Vzz_axis": "at right angles to c"}, "Ga": {"Vzz_1e21_V_per_m2": 1.18, "asymmetry": 0.0, "isotope": "69Ga", "quadrupole_coupling_size_MHz": 4.88, "highest_NQR_line_MHz": 2.44}}}, "structure": {"cell": {"a": 3.951, "c": 11.894}, "sites": [["Nb", "2g", 0, 0, 0.3279], ["Pt", "1c", 0.5, 0.5, 0], ["Pt", "2e", 0, 0.5, 0.5], ["Pt", "2h", 0.5, 0.5, 0.334], ["Pt", "4i", 0, 0.5, 0.1685], ["Ga", "1a", 0, 0, 0]], "relaxed_in": "r²SCAN", "starting_structure": "a calculated one from the Alexandria database"}, "ground_state": {"method": "r²SCAN", "program": "dft", "energy_above_hull_meV_per_atom": 51, "magnetic_order": "none"}, "notes_on_the_results": {"notes": ["By Löwdin's projections in the DFT code, Pt1's d orbitals hold 9.03 electrons, and dxy + dx²−y² − (dxz + dyz)/2 − dz² is 0.00, with z along the axis of Vzz; Pt2's d orbitals hold 8.94 electrons, and dxy + dx²−y² − (dxz + dyz)/2 − dz² is −0.04, with z along the axis of Vzz; Pt4's d orbitals hold 8.96 electrons, and dxy + dx²−y² − (dxz + dyz)/2 − dz² is −0.04, with z along the axis of Vzz. These counts move charge from anions to cations, so they compare only between sites with like neighbours, and to about 0.03 electron. A positive imbalance makes Vzz more positive, but uneven p orbitals, which aren't counted, often outweigh it.", "The gradient at Pt1, Pt2, Pt3 and Pt4 is what is left of large parts that cancel.", "At Nb and Ga, a coarser mesh of k-points may change the gradient by up to a quarter, or by 0.04 × 10²¹ V/m² where it is small.", "We haven't compared a gradient at Pt1, Pt2, Pt3 and Pt4 with measurement, so the known error doesn't cover it."]}, "run_times": {"this_property": ["r²SCAN single point with electric field gradients (12 atoms, 1,014 k-points): 1.7 min on 4 vCPUs (Intel Xeon).", "r²SCAN single point with electric field gradients on a coarser k-mesh as a check (12 atoms, 486 k-points): 30 s on 4 vCPUs (Intel Xeon).", "r²SCAN single point (12 atoms, 486 k-points): 33 s on 4 vCPUs (AMD EPYC).", "Together these used 11 vCPU-minutes."]}}